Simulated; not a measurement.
{"property": "segregation of a dopant, solute or vacancy to a planar fault", "host": "Os", "host_structure": "hcp", "fault": "I2 stacking fault on (0 0 0 1)", "guest": "Se on a site of Os", "series": ["Guests on sites of Os at the I2 stacking fault on (0 0 0 1) in hcp Os"], "definition": "A segregation energy is that of the cell with the guest at a site, less that with it at the reference, 11.9 Å from the fault's middle. A negative one means that the fault binds the guest.", "method": "r²SCAN, with plane waves and PAW, in a fixed periodic cell of 144 sites, in which the faults lie 26 Å apart and the guest 9.5 Å from its images. The learned potential PET-MAD, which knows no charge, relaxed 15 starts, with the guest or its neighbours pushed off each site. r²SCAN relaxed every atom, from each ideal site, keeping each start's symmetry. The plane waves faded out smoothly about a cutoff of 540 eV, with Gaussian smearing of 0.2 eV, and energies are taken to zero width. It was relaxed on 4×4×1 k-points, and its energy is on 7×7×2. The DFT code's search for lower electronic states ran on each final structure, on the coarser mesh, and included magnetic ones. PBEsol and RPBE repeated the main sites as single points on r²SCAN's structures, at 330 and 330 eV. The structures were scaled by 0.997 for PBEsol and 1.010 for RPBE, which brings the pure host to that functional's own volume. There is no spin–orbit coupling, and no vibration or temperature. Neighbours are listed out to 3.26 Å, or to 1.22 times the nearest one's distance if that is more. As the guest left the centre of a far site, it was also pushed that way at each site where it had stayed at the centre, and the opposite way to its move at every site, and relaxed again.", "known_errors": "No segregation energy has been checked directly. The changes that they imply in an intrinsic fault's energy missed their check against four measured alloys of Cu and Ag, with 5 to 10% of solute: all fell, as measured, but the median error was 75% (8 mJ/m²), and the three of Cu fell too far. Wider or longer cells, or denser k-meshes, moved the energies of ten substitutional solutes in nonmagnetic elemental metals by 0.005 eV (5%) on average, and at most by 0.02. Larger cells weren't tried in compounds. A search with three times the starts and no symmetry changed one of 13 cases drawn at random, none of them an interstitial, by over 0.01 eV. That was Ni in TiN, by 0.06, which can leave its site in several directions. A metal's expansion is an estimate, corrected by the finer mesh's stress and a guessed stiffness, and can differ by 0.05 Å from its relaxed structure's.", "doubts": ["Some of these results are doubtful; see the notes after them."], "segregation_energy_on_the_site_nearest_the_fault's_middle_eV": {"r2SCAN": -0.874, "PBEsol": -0.741, "RPBE": -0.753}, "agreement": "The methods agree on the sign. They span 0.133, or 17% of their mean size.", "sites": [{"height_ang": -1.13, "segregation_energy_eV": {"r2SCAN": -0.874, "PBEsol": -0.741, "RPBE": -0.753}, "r2SCAN": {"without_the_guest": {"stacking": "cubic", "neighbours_ang": "3 Os at 2.678, 6 Os at 2.738, 3 Os at 2.753", "bader_charge_e": -0.02}, "neighbours_ang": "1 Os at 2.631, 2 Os at 2.639, 6 Os at 2.844, 3 Os at 2.907", "move_off_the_site_ang": 0.09, "bader_charge_e": -0.18, "segregation_on_the_coarser_mesh_eV": -0.91}}, {"height_ang": -3.29, "segregation_energy_eV": {"r2SCAN": -0.319, "PBEsol": -0.284, "RPBE": -0.276}, "r2SCAN": {"without_the_guest": {"stacking": "hexagonal", "neighbours_ang": "3 Os at 2.661, 3 Os at 2.678, 6 Os at 2.738", "bader_charge_e": 0.02}, "neighbours_ang": "1 Os at 2.734, 2 Os at 2.742, 3 Os at 2.764, 4 Os at 2.779, 2 Os at 2.784", "move_off_the_site_ang": 0.07, "bader_charge_e": -0.13, "segregation_on_the_coarser_mesh_eV": -0.331}}, {"height_ang": -5.43, "segregation_energy_eV": {"r2SCAN": 0.043}, "r2SCAN": {"without_the_guest": {"stacking": "hexagonal", "neighbours_ang": "3 Os at 2.661, 3 Os at 2.684, 6 Os at 2.738", "bader_charge_e": 0.0}, "neighbours_ang": "2 Os at 2.578, 1 Os at 2.585, 2 Os at 2.790, 4 Os at 2.797, 2 Os at 2.869, 1 Os at 2.875", "move_off_the_site_ang": 0.17, "bader_charge_e": -0.11, "segregation_on_the_coarser_mesh_eV": 0.03}}, {"height_ang": -9.76, "segregation_energy_eV": {"r2SCAN": -0.033}, "r2SCAN": {"without_the_guest": {"stacking": "hexagonal", "neighbours_ang": "6 Os at 2.675, 6 Os at 2.738", "bader_charge_e": 0.0}, "neighbours_ang": "1 Os at 2.667, 2 Os at 2.680, 3 Os at 2.775, 2 Os at 2.787, 2 Os at 2.792, 2 Os at 2.803", "move_off_the_site_ang": 0.08, "bader_charge_e": -0.11, "segregation_on_the_coarser_mesh_eV": -0.017}}, {"height_ang": -11.91, "role": "the reference", "stands_at_eV": 0.0, "r2SCAN": {"without_the_guest": {"stacking": "hexagonal", "neighbours_ang": "3 Os at 2.673, 3 Os at 2.678, 6 Os at 2.738", "bader_charge_e": 0.0}, "neighbours_ang": "2 Os at 2.600, 1 Os at 2.605, 2 Os at 2.786, 2 Os at 2.794, 2 Os at 2.801, 2 Os at 2.857, 1 Os at 2.868", "move_off_the_site_ang": 0.16, "bader_charge_e": -0.11}}], "change_in_the_fault's_energy_for_each_percent_of_those_sites_mJ_per_m2": {"about": "It's an estimate for dilute guests spread at random, with no segregation. One part sums the energies on the 6 atomic planes of Os nearest the fault, and is uncertain by about 4.9, from the reference alone. The other is from the fault's own stress, as each per cent changes the lattice by +0.078%, taken as alike along all axes.", "r2SCAN": -52.8, "its_parts": {"from_the_sites": -56.7, "from_the_lattice": 4.0}}, "relaxation_volume_at_the_reference_from_the_cell's_pressure_r2SCAN_ang3": 3.3, "clean_fault_r2SCAN": {"energy_mJ_per_m2": 810, "expansion_along_the_normal_ang": 0.08, "volume_for_each_site_ang3": 14.06}, "perfect_crystal_r2SCAN": {"space_group": "P6_3/mmc (194)", "unstrained_cell_to_which_the_indices_refer": {"a_ang": 2.738, "b_ang": 2.738, "c_ang": 4.318, "alpha": 90.0, "beta": 90.0, "gamma": 120.0}, "bulk_modulus_at_fixed_shape_and_sites_GPa": 427}, "structures_r2SCAN": {"about": "The atoms are those nearest the guest, in Å from it, with z along the fault's normal.", "cell_ang": [[8.214, -4.743, 0.0], [0.0, 9.485, 0.0], [-1.369, -0.79, 25.987]], "at_a_height_of_-1.13_ang": ["Se 0.000 0.000 0.000", "Os -1.380 -0.797 -2.093", "Os 0.003 1.604 -2.095", "Os 1.390 -0.800 -2.095", "Os 1.409 2.466 0.103", "Os 2.840 -0.013 0.103", "Os 1.433 -2.453 0.103", "Os -1.408 2.467 0.103", "Os -1.433 -2.457 0.102", "Os -2.844 -0.013 0.102", "Os 0.005 -1.644 2.396", "Os -1.421 0.827 2.396", "Os 1.432 0.827 2.395", "Os 0.003 -3.142 -2.063", "Os -2.720 1.574 -2.063", "Os 2.727 1.574 -2.064", "Os -2.695 -1.556 2.320", "Os 2.703 -1.558 2.318", "Os 0.003 3.120 2.318", "Os 0.003 0.001 -4.215", "Os -1.365 3.955 -2.089", "Os 2.743 -3.160 -2.089", "Os 4.113 -0.789 -2.090", "Os 1.373 3.956 -2.090", "Os -0.002 -4.742 0.078", "Os -4.108 2.369 0.078", "Os -4.108 -2.372 0.077", "Os -1.338 -3.935 2.349", "Os -4.077 0.809 2.349", "Os 1.351 -3.938 2.347"], "at_the_reference": ["Se 0.000 0.000 0.000", "Os 0.007 -1.616 2.037", "Os -1.396 0.814 2.037", "Os 1.408 0.813 2.035", "Os -1.391 -2.408 -0.167", "Os -2.781 -0.001 -0.167", "Os 1.408 -2.408 -0.168", "Os -1.381 2.423 -0.168", "Os 1.398 2.422 -0.168", "Os 2.796 -0.001 -0.168", "Os 0.008 -1.592 -2.373", "Os -1.375 0.803 -2.373", "Os 1.393 0.804 -2.374", "Os -2.723 -1.572 1.986", "Os 2.737 -1.572 1.986", "Os 0.007 3.157 1.986", "Os -2.713 -1.566 -2.320", "Os 2.731 -1.567 -2.320", "Os 0.009 3.148 -2.320", "Os 0.007 0.004 4.141", "Os 0.010 0.006 -4.471", "Os -1.357 -3.952 2.007", "Os -4.101 0.800 2.007", "Os 1.371 -3.951 2.005", "Os -2.736 3.163 2.005", "Os 0.008 -4.732 -0.166", "Os -4.094 2.373 -0.166", "Os 4.110 2.373 -0.166", "Os 1.376 -3.953 -2.338", "Os -2.735 3.168 -2.338"]}, "notes_on_the_results": {"doubts": ["The two farthest sites differ by 0.033 eV, or 4% of the largest energy near the fault, so the reference is that uncertain."]}, "run_times": ["r²SCAN relaxation of the perfect crystal, in the DFT code (2 atoms): 24 s on 8 vCPUs (AMD EPYC).", "r²SCAN relaxation of a fault, with single points of it and of the perfect crystal, in the DFT code (12 atoms): 602 s on 16 vCPUs (AMD EPYC 9755).", "a search of a guest's sites and forms on the learned potential PET-MAD (144 atoms): 74 s on 16 vCPUs (AMD EPYC).", "r²SCAN runs of the wide cell without a guest, in the DFT code, 2 runs (144 atoms): 253 to 1,464 s each on 16 vCPUs (AMD EPYC 9755, Intel Xeon 6975P-C).", "r²SCAN relaxation and single point of a guest at one site, in the DFT code, 10 runs (144 atoms): 3,521 to 10,431 s each on 16 vCPUs (AMD EPYC, Intel Xeon, Intel Xeon 6975P-C, Intel Xeon Platinum 8488C).", "PBEsol search for the perfect crystal's volume, in the DFT code (2 atoms): 12 s on 8 vCPUs (AMD EPYC).", "PBEsol single points on r²SCAN's structures, in the DFT code, 3 runs (144 atoms): 1,489 to 1,756 s each on 16 vCPUs (Intel Xeon, Intel Xeon 6975P-C, Intel Xeon Platinum 8488C).", "RPBE search for the perfect crystal's volume, in the DFT code (2 atoms): 15 s on 8 vCPUs (AMD EPYC).", "RPBE single points on r²SCAN's structures, in the DFT code, 3 runs (144 atoms): 838 to 1,472 s each on 16 vCPUs (AMD EPYC 9755, Intel Xeon 6975P-C)."]}